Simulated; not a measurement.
{"film": "amorphous In–Ga oxide (In:Ga = 1:2)", "defect": "one H in an oxygen vacancy", "method": "Plane-wave PAW DFT in VASP 6.6.1, with the potentials In_d, Ga_d_GW, Zn, O and H, at 450 eV, in a periodic amorphous cell of about 72 metal atoms, made self-consistent at the one k-point (¼, ¼, ¼). Each run begins with a rough one in PBEsol, which in a charged cell gives a BRMIX warning, as it starts from neutral atoms. Every run is a single point at a structure that r²SCAN relaxed in our DFT code, in a cell that a learned potential had quenched. A defect's structure is a minimum from a search about one site. It needn't be the lowest there, nor its charge the stable one. The cell has one defect for about 100 O, and a uniform background cancels any charge. Its O are matched to the perfect film's by the least movement, which also names any vacant site, and a distance from the defect is from the nearest of that site and its H. r²SCAN and LAK are meta-GGAs, and HSE06 is a screened hybrid. A shift is a core electron's binding energy, as XPS sees it, less its element's mean in the perfect cell. An initial-state shift has no hole, and is that of the depth of r²SCAN's 1s level, for the metals too. A shift with the hole comes from the cost in total energy of taking an electron from one atom's O 1s, In 3d, Ga 2p or Zn 2p shell and out of the cell, while the valence electrons relax, without spin, and the atoms and the other core electrons are held. That cost less the 1s level's depth is set against its mean over eight O, or two atoms of that metal, drawn at random from the perfect cell, and the difference is added to the initial-state shift. A defect's cell is aligned with the perfect one on the levels of the half of the atoms that lie furthest from the defect. The atoms described are any hydroxyl's O, the nearest metal to any H on metal and, where electrons are trapped, the nearby metal or pair of metals whose spheres gain most s electrons in r²SCAN. Beside an H, those must also match the metals that hold the electrons in our DFT code. If that leaves no O or no metal, the most changed one is added, which is that within 4 Å whose 1s level the defect moves most, up or down. In, Ga and Zn count as bonded to O within 2.65, 2.35 and 2.5 Å, and to H within 2.45, 2.2 and 2.25, and H to O within 1.3.", "film's_making": "The film is modelled by 8 cubic, periodic and stoichiometric cells of 180 atoms, with no surface and no hydrogen of their own. A learned potential cooled each from a melt, at 10 K/ps from 1,900 to 700 K, at no pressure. r²SCAN relaxed the cells to zero pressure, though a cube keeps a shear stress of about 1 GPa, and aged them: it put a vacancy (neutral, and +2) or a proton at each O, or a hydride beside each metal atom, relaxed, undid that and relaxed again, and kept any form that was over 0.04 eV lower with no O–O or metal–metal bond. A wider search can still find lower ones. A sputtered or ALD film isn't made so, and its structure may differ.", "known_errors": "An initial-state shift can have the wrong sign beside a defect: in our first 450 or so defects, r²SCAN's hole added 0.4 to 1.0 eV at a hydroxyl, and took 0.3 to 1.0 eV from a metal with trapped electrons, 0.2 ± 0.1 from a hydride's metal and 0.1 ± 0.2 from an O beside a vacancy. Beside a charged defect that was alone, with no free carriers, the shifts would be roughly 0.2 eV higher for each positive charge and lower for each negative one, which can be 100% of them, and that isn't added. The few drawn atoms leave the zero of the shifts with a hole unsure by about 0.04 eV, or 8% of a shift of 0.5 eV. In five defects' cells, a cutoff of 600 eV or four k-points moved r²SCAN's shifts by at most 0.01 eV, or 2% of their mean size. Between gases, such shifts were within about 5% of those of PySCF with all electrons, though each metal had only two or three gases. No larger cell was tried, and no second code has repeated a film.", "lab_check": "Against hydroxyls' measured O 1s shifts in eight crystalline hydroxides and oxyhydroxides, r²SCAN's were 14% (0.16 eV) off on average, mostly too small, which passes our bar of 25%. LAK's and HSE06's were 12% off. In amorphous InGaZnO₄, ZnGa₂O₄ and ZnAl₂O₄, seven separations of O 1s from a metal's line, less the same in that metal's own oxide, were 92% (0.23 eV) off in r²SCAN, which misses that bar, though the sources themselves scatter by 0.1 to 0.3 eV. The shifts of metal–metal bonds in GaSe and InSe had the right sign and were 33% too small, but are too few for a test. No shift at a vacancy or a hydride was checked.", "series": "XPS shifts: single H atoms in oxygen vacancies in amorphous In–Ga oxide (In:Ga = 1:2)", "cell": {"name": "cell 1, site 135", "atoms_with_no_defect": "In24 Ga48 O108", "side_Å": 13.02, "film's_density_g/cm³": 5.82}, "charge": "+1", "hydrogen_is": "H on metal", "metals_about_the_vacant_site_in_the_perfect_film": "InGa3", "atoms_within_4_Å_of_the_defect_or_described_below,_by_their_numbers_in_this_cell,_xyz_in_Å": "the vacant site: 0.12 -0.44 0.40; H 179: 0.00 0.00 0.00; In 16: -1.71 0.50 -0.42; Ga 51: 1.63 0.95 0.87; Ga 64: 0.16 -1.89 1.89; O 123: 0.79 0.06 2.31; O 96: 1.50 -2.33 0.45; Ga 44: 1.62 -1.44 -1.21; O 117: 1.00 -0.21 -2.50; O 158: 2.68 -0.05 -0.38; O 112: -1.09 2.51 -0.38; O 156: -0.26 -2.43 -1.54; O 147: -2.54 -1.36 0.26; O 116: 1.60 2.50 -0.15; O 79: -1.89 -0.02 -2.53; Ga 28: -1.76 -2.84 -0.48; O 86: -0.80 -3.42 1.03; Ga 53: -0.58 -1.24 -3.01; O 101: -1.87 0.83 2.82; Ga 25: 0.25 3.12 -1.46; O 92: -1.13 -1.89 3.28; O 134: 1.40 -2.74 2.94; Ga 41: -0.22 1.27 3.63; In 11: 2.90 1.50 -1.89; O 173: -3.43 1.55 0.26; O 152: 3.22 1.38 1.82; In 8: 0.83 -4.28 -0.31", "atoms": [{"line": "O 1s of atom 123", "is": "the most changed O within 4 Å", "neighbours_(and_how_many_O_each_metal_has)": "Ga at 1.90 Å (4 O), Ga at 2.06 Å (5 O), Ga at 2.09 Å (5 O), In at 2.32 Å (6 O)", "from_the_defect_Å": 2.08, "in_the_perfect_film": "Ga at 1.84 Å (4 O), Ga at 1.91 Å (5 O), In at 2.10 Å (6 O)", "moved_from_there_Å": 0.54, "initial-state_shift_in_r²SCAN_eV": 1.07, "of_which_the_change_from_the_perfect_film_eV": 0.67, "shift_with_the_hole_eV": {"r²SCAN": 0.83, "LAK": 0.83, "HSE06": 0.85}}, {"line": "In 3d of atom 16", "is": "the nearest metal to an H on metal", "neighbours": "O at 2.11, 2.13, 2.15 and 2.19 Å; H at 1.83 Å; nearest metal Ga at 3.09 Å", "from_the_defect_Å": 1.83, "in_the_perfect_film": "O at 2.09, 2.12, 2.14, 2.16 and 2.18 Å; nearest metal Ga at 3.09 Å", "moved_from_there_Å": 0.13, "initial-state_shift_in_r²SCAN_eV": 0.38, "of_which_the_change_from_the_perfect_film_eV": 0.06, "shift_with_the_hole_eV": {"r²SCAN": 0.27, "LAK": 0.26, "HSE06": 0.27}}], "other_atoms_within_4_Å": {"columns": "the atom (and its neighbours), its distance from the defect in Å, its initial-state shift in r²SCAN, and the change in that from the perfect film, in eV", "rows": ["Ga 51 (4 O and 1 H, was 5 O) 2.08 0.64 0.27", "Ga 64 (5 O) 2.08 0.50 0.22", "O 96 (InGa3) 2.34 0.45 0.53", "Ga 44 (5 O, was 6 O) 2.42 0.34 0.28", "O 117 (InGa3) 2.71 0.09 0.17", "O 158 (In2Ga2) 2.71 0.57 0.31", "O 112 (InGa2) 2.76 -0.16 -0.18", "O 156 (InGa3) 2.81 0.47 0.13", "O 147 (InGa2) 2.82 0.48 0.01", "O 116 (In2Ga2) 2.97 0.43 0.21", "O 79 (InGa2) 3.16 0.27 0.10", "Ga 28 (4 O) 3.17 0.61 0.17", "O 86 (In2Ga2) 3.18 0.60 0.01", "Ga 53 (5 O) 3.31 -0.04 0.07", "O 101 (Ga3) 3.38 0.45 -0.17", "Ga 25 (5 O) 3.46 0.12 0.07", "O 92 (InGa2) 3.46 0.09 0.00", "O 134 (InGa2) 3.66 -0.48 0.06", "Ga 41 (5 O, was 4 O) 3.67 0.29 0.04", "In 11 (6 O) 3.77 0.05 0.12", "O 173 (InGa2) 3.78 -0.12 -0.03", "O 152 (In3Ga) 3.87 0.04 0.20", "In 8 (6 O) 3.97 0.30 0.25"]}, "initial-state_shifts_in_r²SCAN_of_the_cell's_107_O": {"mean_change_from_the_perfect_film_of_the_15_within_4_Å_eV": 0.13, "greatest_eV": {"here": 1.07, "at_the_same_sites_in_the_perfect_film": 0.63}, "number_over_+0.8_eV": {"here": 2, "at_the_same_sites_in_the_perfect_film": 0}}, "rough_addition_to_the_shifts_beside_the_defect_if_it_were_alone,_with_no_background_or_free_carriers,_as_a_point_charge_in_the_film's_calculated_static_permittivity_eV": 0.2, "mean_seconds_for_one_hole_on_16_vCPUs,_with_the_last_two_starting_from_r²SCAN's_orbitals": {"the start in PBEsol": 264, "r²SCAN": 426, "LAK": 528, "HSE06": 2829}, "run_times": ["r²SCAN ground state, with core levels and field gradients, in VASP, 2 runs (180 atoms): 533 to 835 s each on 16 vCPUs (AMD EPYC).", "single points with a core hole in r²SCAN, then LAK, then HSE06, in VASP, 2 runs (180 atoms): 3,708 to 4,392 s each on 16 vCPUs (AMD EPYC).", "LAK ground state, with core levels and field gradients, in VASP (180 atoms): 864 s on 16 vCPUs (AMD EPYC).", "HSE06 ground state, with core levels and field gradients, in VASP (180 atoms): 3,470 s on 16 vCPUs (Intel Xeon)."]}